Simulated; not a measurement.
{"material": "amorphous SiO₂/largely crystalline HfO₂ with an oxide layer of 75% Nb and 25% Mg", "family": "dipole layers between amorphous silica and largely crystalline hafnia", "design": {"dopant": "Mg", "codopant": "Nb", "share": 75}, "added_cations_1e14_per_cm2": {"Mg": 1.81, "Nb": 5.44}, "method": "Learned potentials made this structure. NEP89 quenched the two films, and PET-MAD relaxed them, and then, with every mass set to 25 u, melted the middle of the stack at 5000 K, held it at 3200 K for 4.5 ps, cooled it to 1400 K in 9 ps and then to 100 K, and relaxed it. r²SCAN at 500 eV (PAW, Γ point, dipole correction) then relaxed it for up to 12 steps, towards 0.12 eV/Å. Atoms tagged 0 stayed where the potentials put them, and those tagged 2 moved as one body. The undoped stacks' and crystalline oxides' values were calculated beforehand in the DFT code, with the same PAW files. A threshold shift is the vacuum step of a blank, which is the same stack with a layer of HfO₂, less this stack's.", "check_against_measurements": "This method missed its check: for six elements, differences between mean shifts were 0.32 V off, where 0.25 was allowed and predicting no change gives 0.44. That supports a large change's direction, and not its size. The other quantities are unchecked. No measured shift was compared for Nb.", "limits": "There is no silicon channel, gate metal or fixed charge, and the layer was put at the interface by hand. The potentials have no explicit long-range electrostatics. PET-MAD's energies favour large dipoles more than r²SCAN's do, so it probably exaggerates differences between layers. The slab's free faces can set its gap. The melt's height is fixed by an assumed volume for each oxide, which the added thickness mostly repeats.", "note": "This is one small glass. Its step scatters from glass to glass by 0.6 to 1.2 V, depending on the layer, so only the mean of many is a prediction. A state's shares are as the DFT code divides it among the atoms, and another division would give other shares.", "zero_of_the_shifts": "The blank only adds HfO₂ to HfO₂, which should shift nothing, yet its vacuum step lies 0.26 ± 0.05 V from that of the stack with no layer, for an unknown cause. So the zero of these shifts is unsure by about that much, and those from the blank were mostly more negative than the measured ones. This layer's mean shift is negative from the blank and positive from the stack with no layer, so the calculation doesn't show which way it moves a threshold.", "threshold_shift_of_all_cells_V": {"mean": -0.23, "standard_error": 0.07, "cells": 128, "mean_from_the_stack_with_no_layer": 0.035}, "r2SCAN": {"vacuum_step_hafnia_less_silica_eV": -1.373, "slab_gap_eV": 3.388, "highest_filled_state_shares": {"O": 0.94, "Si": 0.0, "Hf": 0.05, "Mg": 0.0, "Nb": 0.0}, "lowest_empty_state_shares": {"O": 0.31, "Si": 0.01, "Hf": 0.05, "Mg": 0.0, "Nb": 0.63}, "threshold_shift_V": -0.533, "largest_force_left_eV_per_angstrom": 0.087, "dopants": {"Mg": {"effective_coordination_number": 3.86, "oxygen_bond_angstrom": 2.034, "share_of_its_oxygens_on_Si": 0.5, "share_of_its_oxygens_on_Hf": 0.33}, "Nb": {"effective_coordination_number": 4.93, "oxygen_bond_angstrom": 1.932, "share_of_its_oxygens_on_Si": 0.33, "share_of_its_oxygens_on_Hf": 0.56}}, "Si_O_Si_bridges": 41, "oxygens_on_one_Si": 14, "O_O_bonds": 0}, "structure_from_the_learned_potentials": {"cell_angstrom": [10.5, 10.5, 29.0], "elements": "O O O O O Si O Si O O O O Si O Si O Si O Si O O O O Si O Si Si Si O Si O O O Si O Si Si O Si Si O O Si O O Si O Si O O O O O O O Si Si O O O O Si O O O O O O Si O O Si O Hf O O O O Hf Hf O O Hf O O Hf O O Hf O Hf O O O O O Hf O Hf O O O O O O O Hf O O O Hf Hf Hf O O Hf O Hf Hf O O O Hf Hf Hf O O O O O O Hf Hf Hf O O Hf O O O O O O Hf O O Mg Nb O O O Nb O Nb O O Nb O O O Nb Nb O O O O O Mg O", "tags": "0001011101010110011000000001011011100000001011011100110001011111101111011222212112112211212122221211222212212112211212122211112221121112111112121111111111111111111111111", "positions_angstrom": [[1.98, 3.914, 7.767], [7.871, 2.614, 7.885], [5.545, 5.747, 6.389], [5.026, 7.447, 9.985], [4.013, 0.08, 5.809], [2.629, 1.029, 11.954], [6.106, 5.124, 10.18], [3.499, 5.008, 12.013], [9.98, 6.447, 5.008], [7.818, 1.342, 12.401], [4.756, 4.007, 8.157], [3.666, 2.211, 18.224], [0.583, 4.335, 8.497], [6.06, 9.701, 10.181], [4.658, 10.004, 10.981], [0.914, 9.46, 8.747], [7.845, 2.907, 6.27], [2.04, 2.335, 12.675], [2.196, 10.316, 9.352], [8.814, 4.104, 5.749], [8.344, 1.584, 5.435], [6.611, 7.559, 8.066], [1.002, 4.284, 5.354], [5.262, 9.753, 6.425], [1.362, 9.98, 6.233], [8.335, 0.04, 5.957], [10.143, 5.045, 5.848], [8.932, 0.799, 11.336], [5.351, 8.254, 5.802], [9.955, 3.233, 10.261], [10.092, 2.023, 11.317], [2.798, 0.661, 8.061], [0.563, 4.22, 13.59], [7.116, 1.896, 13.705], [2.762, 0.032, 13.229], [9.176, 7.733, 5.646], [5.084, 4.227, 6.587], [10.095, 8.07, 6.943], [2.203, 3.553, 6.179], [0.196, 9.522, 7.298], [6.27, 3.27, 6.019], [4.989, 9.603, 8.012], [3.507, 0.884, 17.342], [9.394, 0.018, 7.212], [8.198, 1.024, 9.883], [5.122, 3.916, 9.727], [2.123, 1.965, 5.874], [5.795, 6.484, 11.034], [9.339, 9.818, 11.648], [6.0, 2.559, 9.846], [6.756, 10.362, 6.296], [8.835, 9.25, 5.028], [4.168, 1.033, 11.319], [8.556, 7.141, 16.848], [10.26, 2.956, 8.67], [2.582, 0.539, 6.462], [6.294, 7.138, 6.519], [3.389, 9.44, 10.065], [7.734, 7.048, 5.838], [9.59, 6.469, 12.569], [8.36, 3.621, 10.322], [1.975, 3.412, 13.865], [2.089, 5.777, 11.757], [4.725, 6.043, 12.181], [1.723, 0.727, 10.621], [10.331, 5.324, 7.45], [3.844, 4.004, 10.751], [0.412, 4.609, 10.142], [7.56, 2.435, 9.448], [8.999, 4.172, 15.982], [3.7, 4.014, 5.771], [5.717, 8.567, 9.027], [6.937, 1.595, 18.375], [1.812, 7.391, 22.465], [5.31, 0.708, 23.993], [0.062, 1.021, 22.166], [5.308, 3.515, 23.93], [3.201, 8.988, 15.268], [8.813, 2.141, 22.46], [3.5, 9.188, 19.811], [9.42, 7.377, 20.046], [1.81, 0.708, 23.988], [0.238, 3.831, 19.886], [7.426, 6.024, 14.46], [5.313, 8.768, 23.939], [5.313, 7.392, 22.469], [0.284, 2.791, 18.096], [6.118, 3.099, 16.062], [3.563, 10.057, 23.564], [5.345, 4.577, 19.857], [0.063, 10.059, 23.562], [7.178, 4.647, 17.931], [3.561, 1.022, 22.172], [8.812, 5.956, 23.99], [5.307, 5.954, 23.992], [7.066, 8.8, 21.987], [6.916, 0.392, 20.108], [0.061, 6.274, 22.17], [2.092, 6.416, 18.824], [7.392, 9.778, 16.755], [1.81, 5.955, 23.986], [3.561, 6.275, 22.17], [1.808, 3.515, 23.925], [7.061, 6.276, 22.177], [2.006, 0.72, 16.737], [3.555, 3.545, 21.975], [0.059, 4.804, 23.555], [1.685, 7.709, 17.349], [0.061, 8.795, 21.984], [8.55, 2.148, 20.386], [6.409, 1.166, 16.515], [3.558, 4.805, 23.556], [5.31, 2.14, 22.463], [1.744, 7.876, 20.265], [4.494, 0.816, 16.052], [7.063, 10.058, 23.568], [5.536, 2.11, 20.415], [1.81, 2.14, 22.457], [7.115, 7.694, 15.571], [1.815, 8.766, 23.934], [8.81, 3.516, 23.929], [0.056, 3.546, 21.972], [0.422, 4.369, 16.304], [3.513, 3.511, 19.753], [10.324, 9.13, 19.896], [3.848, 10.046, 18.119], [7.06, 3.549, 21.977], [7.062, 1.026, 22.179], [8.813, 8.767, 23.942], [0.966, 6.079, 15.292], [0.262, 9.264, 15.428], [7.06, 4.806, 23.561], [7.126, 3.442, 19.724], [5.325, 5.958, 18.368], [10.0, 1.193, 16.184], [8.816, 0.709, 23.99], [8.507, 6.318, 18.653], [8.673, 10.044, 20.222], [3.284, 4.336, 13.493], [8.844, 4.655, 19.881], [1.372, 10.415, 19.332], [3.57, 8.798, 21.983], [1.792, 2.449, 20.355], [8.813, 7.394, 22.47], [6.766, 7.027, 19.165], [7.271, 3.535, 13.784], [7.884, 5.269, 12.698], [0.794, 6.111, 13.116], [1.511, 7.751, 13.54], [1.867, 4.945, 20.228], [5.634, 1.183, 13.869], [1.635, 8.082, 15.497], [5.895, 6.138, 16.402], [9.063, 10.083, 15.861], [0.358, 5.343, 18.117], [7.155, 6.944, 11.738], [7.171, 4.588, 15.809], [3.412, 4.995, 18.2], [1.846, 3.195, 15.461], [5.348, 9.744, 20.232], [0.541, 0.905, 17.818], [4.464, 10.074, 14.12], [7.836, 1.164, 15.038], [9.86, 9.844, 17.83], [3.989, 7.383, 19.088], [4.896, 9.284, 12.424], [8.414, 8.864, 14.439], [8.562, 8.271, 12.443], [5.668, 8.912, 14.891]]}, "structure_after_r2SCAN": {"cell_angstrom": [10.5, 10.5, 29.0], "elements": "O O O O O Si O Si O O O O Si O Si O Si O Si O O O O Si O Si Si Si O Si O O O Si O Si Si O Si Si O O Si O O Si O Si O O O O O O O Si Si O O O O Si O O O O O O Si O O Si O Hf O O O O Hf Hf O O Hf O O Hf O O Hf O Hf O O O O O Hf O Hf O O O O O O O Hf O O O Hf Hf Hf O O Hf O Hf Hf O O O Hf Hf Hf O O O O O O Hf Hf Hf O O Hf O O O O O O Hf O O Mg Nb O O O Nb O Nb O O Nb O O O Nb Nb O O O O O Mg O", "tags": "0001011101010110011000000001011011100000001011011100110001011111101111011222212112112211212122221211222212212112211212122211112221121112111112121111111111111111111111111", "positions_angstrom": [[1.98, 3.914, 7.767], [7.871, 2.614, 7.885], [5.545, 5.747, 6.389], [4.978, 7.428, 9.935], [4.013, 0.08, 5.809], [2.636, 1.037, 11.908], [6.126, 5.123, 10.159], [3.512, 5.048, 11.963], [9.98, 6.447, 5.008], [7.82, 1.309, 12.32], [4.756, 4.007, 8.157], [3.657, 2.209, 18.07], [0.583, 4.335, 8.497], [6.059, 9.67, 10.178], [4.646, 9.978, 10.961], [0.914, 9.46, 8.747], [7.845, 2.907, 6.27], [2.104, 2.371, 12.602], [2.192, 10.315, 9.339], [8.814, 4.104, 5.749], [8.344, 1.584, 5.435], [6.611, 7.559, 8.066], [1.002, 4.284, 5.354], [5.262, 9.753, 6.425], [1.362, 9.98, 6.233], [8.335, 0.04, 5.957], [10.143, 5.045, 5.848], [8.97, 0.794, 11.289], [5.351, 8.254, 5.802], [9.972, 3.236, 10.261], [10.114, 2.027, 11.311], [2.798, 0.661, 8.061], [0.547, 4.221, 13.427], [7.09, 1.892, 13.592], [2.716, 0.031, 13.172], [9.176, 7.733, 5.646], [5.084, 4.227, 6.587], [10.095, 8.07, 6.943], [2.203, 3.553, 6.179], [0.196, 9.522, 7.298], [6.27, 3.27, 6.019], [4.989, 9.603, 8.012], [3.462, 0.894, 17.182], [9.394, 0.018, 7.212], [8.238, 1.025, 9.839], [5.14, 3.911, 9.72], [2.123, 1.965, 5.874], [5.792, 6.498, 10.982], [9.407, 9.823, 11.582], [6.018, 2.555, 9.851], [6.756, 10.362, 6.296], [8.835, 9.25, 5.028], [4.179, 1.012, 11.289], [8.529, 7.166, 16.684], [10.26, 2.956, 8.67], [2.582, 0.539, 6.462], [6.294, 7.138, 6.519], [3.371, 9.426, 10.051], [7.734, 7.048, 5.838], [9.588, 6.465, 12.42], [8.374, 3.619, 10.33], [1.954, 3.445, 13.777], [2.133, 5.832, 11.638], [4.76, 6.05, 12.158], [1.728, 0.753, 10.58], [10.331, 5.324, 7.45], [3.871, 4.003, 10.744], [0.418, 4.614, 10.138], [7.574, 2.434, 9.445], [8.962, 4.19, 15.816], [3.7, 4.014, 5.771], [5.708, 8.556, 9.016], [6.934, 1.597, 18.207], [1.81, 7.407, 22.278], [5.307, 0.724, 23.806], [0.059, 1.038, 21.98], [5.306, 3.531, 23.744], [3.18, 8.952, 15.18], [8.81, 2.157, 22.273], [3.495, 9.179, 19.624], [9.367, 7.412, 19.875], [1.807, 0.724, 23.801], [0.18, 3.854, 19.713], [7.416, 6.015, 14.284], [5.311, 8.784, 23.752], [5.31, 7.408, 22.283], [0.22, 2.83, 17.916], [6.085, 3.09, 15.911], [3.56, 10.073, 23.378], [5.32, 4.569, 19.672], [0.061, 10.075, 23.376], [7.152, 4.663, 17.759], [3.559, 1.039, 21.986], [8.81, 5.972, 23.803], [5.305, 5.971, 23.806], [7.063, 8.816, 21.801], [6.916, 0.379, 19.938], [0.059, 6.291, 21.984], [2.069, 6.416, 18.665], [7.393, 9.796, 16.637], [1.808, 5.971, 23.799], [3.559, 6.291, 21.983], [1.806, 3.532, 23.739], [7.059, 6.292, 21.991], [1.963, 0.747, 16.587], [3.553, 3.561, 21.789], [0.057, 4.82, 23.368], [1.59, 7.702, 17.211], [0.059, 8.812, 21.798], [8.58, 2.192, 20.196], [6.362, 1.151, 16.365], [3.555, 4.821, 23.37], [5.308, 2.157, 22.277], [1.733, 7.882, 20.094], [4.429, 0.852, 15.883], [7.06, 10.074, 23.382], [5.553, 2.102, 20.241], [1.808, 2.156, 22.27], [7.104, 7.682, 15.4], [1.812, 8.782, 23.747], [8.808, 3.533, 23.742], [0.054, 3.562, 21.785], [0.369, 4.39, 16.18], [3.475, 3.531, 19.574], [10.319, 9.138, 19.717], [3.831, 10.052, 17.937], [7.057, 3.565, 21.791], [7.059, 1.042, 21.992], [8.811, 8.784, 23.755], [0.922, 6.083, 15.123], [0.225, 9.268, 15.273], [7.057, 4.822, 23.375], [7.111, 3.439, 19.538], [5.3, 5.942, 18.178], [9.998, 1.196, 16.029], [8.814, 0.725, 23.803], [8.467, 6.336, 18.489], [8.706, 10.097, 20.088], [3.238, 4.419, 13.447], [8.799, 4.696, 19.728], [1.374, 10.422, 19.154], [3.568, 8.815, 21.796], [1.759, 2.46, 20.158], [8.81, 7.41, 22.284], [6.719, 7.038, 18.97], [7.233, 3.534, 13.632], [7.889, 5.255, 12.526], [0.791, 6.123, 12.974], [1.495, 7.771, 13.404], [1.831, 4.957, 20.062], [5.624, 1.173, 13.76], [1.588, 8.079, 15.359], [5.855, 6.128, 16.206], [9.04, 10.099, 15.727], [0.295, 5.374, 17.976], [7.161, 6.99, 11.629], [7.133, 4.58, 15.627], [3.377, 4.991, 18.017], [1.811, 3.233, 15.367], [5.342, 9.736, 20.036], [0.507, 0.935, 17.686], [4.42, 10.066, 14.06], [7.824, 1.207, 14.937], [9.847, 9.856, 17.681], [3.968, 7.375, 18.899], [4.857, 9.233, 12.39], [8.371, 8.875, 14.292], [8.587, 8.274, 12.318], [5.64, 8.966, 14.896]]}, "run_times": ["melt and quench of 2 cells with the learned potential PET-MAD, 64 runs (169 atoms): 3,470 to 7,090 s each on 4 vCPUs (AMD EPYC, Intel Xeon).", "r²SCAN relaxation, 128 runs (169 atoms): 114 to 1,054 s each on 16 vCPUs (AMD EPYC, Intel Xeon).", "HSE06 single point, 4 runs (169 atoms): 475 to 845 s each on 16 vCPUs (AMD EPYC, Intel Xeon)."]}